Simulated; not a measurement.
{"series": "Guests at the coincidence interface of Ru(0001) with N-terminated TiN(111)", "what_changes": "the guest", "about": "These values are gathered from the members' own records, and the series may have further members that aren't given here. A pair of members is compared in the methods that have both. The methods disagree on it if two put it in opposite orders, each by more than any stated margin, and it's otherwise too close to tell if one is within that margin. Signs are counted likewise. A percentage is null where the mean size is within the margin. Agreement between methods doesn't show that they're right.", "quantities": [{"quantity": "segregation energy, in eV: the guest's lowest form at the interface less its lowest in the bulk, so negative where it's bound", "methods_and_checks": [{"for": ["H", "B", "C", "N", "O", "F", "Mg", "Al", "Si", "P", "S", "Ti", "Ni", "Cu", "Zn", "Ge", "Zr", "Mo", "Pd", "Ag", "Sn", "Ta", "W"], "about": "r²SCAN relaxations, from a learned potential's search, with the other methods as single points on those structures, scaled to their own lattices. They're at 0 K, with one guest in a small periodic cell. In our tests on 6 cases at interfaces, twice the area moved the lowest segregation energy by 0.04 eV on average (8% of the mean size, and at most 0.11 eV), and the change in the work of separation by 0.07 eV on average (8% of the mean size, and at most 0.18 eV). Harder searches on other potentials found a form over 0.05 eV lower, in the bulk or at the interface, in none of 20 random cases, and on the faces in 4 of 20. None of those tests had a compound wire or SiO2. Too few measurements could be compared to pass or fail our segregation energies at interfaces. Against the only one, a loosely measured enthalpy at Al's interface with Al₂O₃, r²SCAN bound the guest too weakly, by 57% of the measured size."}, {"for": ["Cr", "Mn", "Co"], "about": "r²SCAN relaxations, from a learned potential's search, with the other methods as single points on those structures, scaled to their own lattices. They're at 0 K, with one guest in a small periodic cell. In our tests on 6 cases at interfaces, twice the area moved the lowest segregation energy by 0.04 eV on average (8% of the mean size, and at most 0.11 eV), and the change in the work of separation by 0.07 eV on average (8% of the mean size, and at most 0.18 eV). Harder searches on other potentials found a form over 0.05 eV lower, in the bulk or at the interface, in none of 20 random cases, and on the faces in 4 of 20. None of those tests had a compound wire or SiO2. Too few measurements could be compared to pass or fail our segregation energies at interfaces. Against the only one, a loosely measured enthalpy at Al's interface with Al₂O₃, r²SCAN bound the guest too weakly, by 57% of the measured size."}], "members": [{"member": "H", "r²SCAN": 0.03, "PBEsol": 0.01, "RPBE": 0.03}, {"member": "B", "PBEsol": -1.14, "RPBE": -0.72}, {"member": "C", "r²SCAN": -0.33, "PBEsol": -0.4, "RPBE": -0.28}, {"member": "N", "r²SCAN": -0.8, "PBEsol": -0.93, "RPBE": -0.82}, {"member": "O", "r²SCAN": -2.0, "PBEsol": -1.93, "RPBE": -2.03}, {"member": "F", "r²SCAN": -2.37, "PBEsol": -2.3, "RPBE": -2.27}, {"member": "Mg", "r²SCAN": -2.14, "PBEsol": -2.17, "RPBE": -1.99}, {"member": "Al", "r²SCAN": -0.86, "PBEsol": -0.98, "RPBE": -0.83}, {"member": "Si", "r²SCAN": -0.54, "PBEsol": -0.62, "RPBE": -0.54}, {"member": "P", "r²SCAN": -0.78, "PBEsol": -0.49, "RPBE": -0.82}, {"member": "S", "r²SCAN": -1.88, "PBEsol": -1.69, "RPBE": -1.82}, {"member": "Ti", "r²SCAN": -2.16, "PBEsol": -2.3, "RPBE": -2.07}, {"member": "Cr", "r²SCAN": -1.03, "PBEsol": -0.9, "RPBE": -0.82}, {"member": "Mn", "r²SCAN": -1.06, "PBEsol": -0.67}, {"member": "Co", "r²SCAN": -0.58, "RPBE": -0.31}, {"member": "Ni", "r²SCAN": -0.52, "PBEsol": -0.51, "RPBE": -0.47}, {"member": "Cu"}, {"member": "Zn"}, {"member": "Ge", "r²SCAN": -0.32, "PBEsol": -0.35, "RPBE": -0.32}, {"member": "Zr", "r²SCAN": -2.77, "PBEsol": -2.87, "RPBE": -2.61}, {"member": "Mo", "r²SCAN": -1.0, "PBEsol": -1.15, "RPBE": -0.95}, {"member": "Pd", "r²SCAN": -0.36, "PBEsol": -0.21, "RPBE": -0.32}, {"member": "Ag"}, {"member": "Sn", "r²SCAN": -0.29, "PBEsol": -0.46, "RPBE": -0.34}, {"member": "Ta", "r²SCAN": -1.79, "PBEsol": -1.96, "RPBE": -1.71}, {"member": "W", "r²SCAN": -0.87, "PBEsol": -1.06, "RPBE": -0.85}]}, {"quantity": "change in the ideal work of separation, in eV for each guest, when the interface is parted into two free faces, with the guest on the face of the wire", "methods_and_checks": [{"for": ["H", "B", "C", "N", "O", "F", "Mg", "Al", "Si", "P", "S", "Ti", "Ni", "Cu", "Zn", "Ge", "Zr", "Mo", "Pd", "Ag", "Sn", "Ta", "W"], "about": "r²SCAN relaxations, from a learned potential's search, with the other methods as single points on those structures, scaled to their own lattices. They're at 0 K, with one guest in a small periodic cell. In our tests on 6 cases at interfaces, twice the area moved the lowest segregation energy by 0.04 eV on average (8% of the mean size, and at most 0.11 eV), and the change in the work of separation by 0.07 eV on average (8% of the mean size, and at most 0.18 eV). Harder searches on other potentials found a form over 0.05 eV lower, in the bulk or at the interface, in none of 20 random cases, and on the faces in 4 of 20. None of those tests had a compound wire or SiO2. This sort missed its lab check, of the sign of a guest's effect on adhesion. With the guest in the lowest form that counted on either face, r²SCAN (in some cases r²SCAN+rVV10) had the right sign in 12 of 13 cases where it lowers a measured adhesion, and in 6 of 11 where it raises one (3 of 11 before we found values on oxides' faces unsound, and stopped counting them). With the guest kept on the wire's face those were 9 of 13 and 9 of 11. Most of the measurements are loose, and a bare face can be far more reactive than a real one."}, {"for": ["Cr", "Mn", "Co"], "about": "r²SCAN relaxations, from a learned potential's search, with the other methods as single points on those structures, scaled to their own lattices. They're at 0 K, with one guest in a small periodic cell. In our tests on 6 cases at interfaces, twice the area moved the lowest segregation energy by 0.04 eV on average (8% of the mean size, and at most 0.11 eV), and the change in the work of separation by 0.07 eV on average (8% of the mean size, and at most 0.18 eV). Harder searches on other potentials found a form over 0.05 eV lower, in the bulk or at the interface, in none of 20 random cases, and on the faces in 4 of 20. None of those tests had a compound wire or SiO2. This sort missed its lab check, of the sign of a guest's effect on adhesion. With the guest in the lowest form that counted on either face, r²SCAN (in some cases r²SCAN+rVV10) had the right sign in 12 of 13 cases where it lowers a measured adhesion, and in 6 of 11 where it raises one (3 of 11 before we found values on oxides' faces unsound, and stopped counting them). With the guest kept on the wire's face those were 9 of 13 and 9 of 11. Most of the measurements are loose, and a bare face can be far more reactive than a real one."}], "members": [{"member": "H", "r²SCAN": -0.99, "PBEsol": -0.91, "RPBE": -0.9}, {"member": "B", "r²SCAN": -0.46, "PBEsol": 0.04, "RPBE": -0.2}, {"member": "C", "r²SCAN": -1.4, "PBEsol": -1.17, "RPBE": -1.26}, {"member": "N", "r²SCAN": -2.31, "PBEsol": -2.1, "RPBE": -2.19}, {"member": "O", "r²SCAN": -2.28, "PBEsol": -2.49, "RPBE": -2.19}, {"member": "F", "r²SCAN": -2.65, "PBEsol": -2.95, "RPBE": -2.66}, {"member": "Mg", "r²SCAN": 0.46, "PBEsol": 0.39, "RPBE": 0.47}, {"member": "Al", "r²SCAN": -0.14, "PBEsol": -0.09, "RPBE": -0.04}, {"member": "Si", "r²SCAN": -0.59, "PBEsol": -0.54, "RPBE": -0.49}, {"member": "P", "r²SCAN": -1.82, "PBEsol": -1.85, "RPBE": -1.62}, {"member": "S", "r²SCAN": -2.86, "PBEsol": -2.84, "RPBE": -2.67}, {"member": "Ti", "r²SCAN": 1.62, "PBEsol": 1.83, "RPBE": 1.59}, {"member": "Cr", "r²SCAN": 0.65, "PBEsol": 0.48, "RPBE": 0.41}, {"member": "Mn", "r²SCAN": 0.4, "PBEsol": 0.58, "RPBE": 0.47}, {"member": "Co", "r²SCAN": 0.19, "RPBE": 0.1}, {"member": "Ni", "r²SCAN": 0.11, "PBEsol": 0.09, "RPBE": 0.05}, {"member": "Cu", "r²SCAN": -0.02, "PBEsol": -0.12, "RPBE": -0.06}, {"member": "Zn", "r²SCAN": -0.35, "PBEsol": -0.43, "RPBE": -0.36}, {"member": "Ge", "r²SCAN": -1.32, "PBEsol": -1.31, "RPBE": -1.21}, {"member": "Zr", "r²SCAN": 1.23, "PBEsol": 1.27, "RPBE": 1.29}, {"member": "Mo", "r²SCAN": 0.59, "RPBE": 0.58}, {"member": "Pd", "r²SCAN": -0.45, "PBEsol": -0.57, "RPBE": -0.49}, {"member": "Ag", "r²SCAN": -1.02, "PBEsol": -1.05, "RPBE": -1.29}, {"member": "Sn", "r²SCAN": -2.17, "PBEsol": -2.04, "RPBE": -1.95}, {"member": "Ta", "r²SCAN": 1.3, "PBEsol": 1.54, "RPBE": 1.29}, {"member": "W", "r²SCAN": 0.44, "PBEsol": 0.68, "RPBE": 0.47}]}, {"quantity": "change in the ideal work of separation, in eV for each guest, when the interface is parted into two free faces, with the guest on the face of the other material", "methods_and_checks": [{"for": ["H", "B", "C", "N", "O", "F", "Mg", "Al", "Si", "P", "S", "Ti", "Ni", "Cu", "Zn", "Ge", "Zr", "Mo", "Pd", "Ag", "Sn", "Ta", "W"], "about": "r²SCAN relaxations, from a learned potential's search, with the other methods as single points on those structures, scaled to their own lattices. They're at 0 K, with one guest in a small periodic cell. In our tests on 6 cases at interfaces, twice the area moved the lowest segregation energy by 0.04 eV on average (8% of the mean size, and at most 0.11 eV), and the change in the work of separation by 0.07 eV on average (8% of the mean size, and at most 0.18 eV). Harder searches on other potentials found a form over 0.05 eV lower, in the bulk or at the interface, in none of 20 random cases, and on the faces in 4 of 20. None of those tests had a compound wire or SiO2. This sort missed its lab check, of the sign of a guest's effect on adhesion. With the guest in the lowest form that counted on either face, r²SCAN (in some cases r²SCAN+rVV10) had the right sign in 12 of 13 cases where it lowers a measured adhesion, and in 6 of 11 where it raises one (3 of 11 before we found values on oxides' faces unsound, and stopped counting them). With the guest kept on the wire's face those were 9 of 13 and 9 of 11. Most of the measurements are loose, and a bare face can be far more reactive than a real one."}, {"for": ["Cr", "Mn", "Co"], "about": "r²SCAN relaxations, from a learned potential's search, with the other methods as single points on those structures, scaled to their own lattices. They're at 0 K, with one guest in a small periodic cell. In our tests on 6 cases at interfaces, twice the area moved the lowest segregation energy by 0.04 eV on average (8% of the mean size, and at most 0.11 eV), and the change in the work of separation by 0.07 eV on average (8% of the mean size, and at most 0.18 eV). Harder searches on other potentials found a form over 0.05 eV lower, in the bulk or at the interface, in none of 20 random cases, and on the faces in 4 of 20. None of those tests had a compound wire or SiO2. This sort missed its lab check, of the sign of a guest's effect on adhesion. With the guest in the lowest form that counted on either face, r²SCAN (in some cases r²SCAN+rVV10) had the right sign in 12 of 13 cases where it lowers a measured adhesion, and in 6 of 11 where it raises one (3 of 11 before we found values on oxides' faces unsound, and stopped counting them). With the guest kept on the wire's face those were 9 of 13 and 9 of 11. Most of the measurements are loose, and a bare face can be far more reactive than a real one."}], "members": [{"member": "H", "r²SCAN": -1.6, "PBEsol": -1.61, "RPBE": -1.51}, {"member": "B", "r²SCAN": -2.04, "PBEsol": -2.24, "RPBE": -1.78}, {"member": "C", "r²SCAN": -0.51, "PBEsol": -1.34, "RPBE": -0.6}, {"member": "N", "r²SCAN": -0.3, "PBEsol": -0.5, "RPBE": -0.96}, {"member": "O", "r²SCAN": -0.01, "PBEsol": 0.4, "RPBE": -0.49}, {"member": "F", "r²SCAN": -3.41, "PBEsol": -3.3, "RPBE": -3.63}, {"member": "Mg", "r²SCAN": -1.18, "PBEsol": -1.49, "RPBE": -0.78}, {"member": "Al", "r²SCAN": -0.42, "PBEsol": -0.78, "RPBE": -0.13}, {"member": "Si", "r²SCAN": -0.59, "PBEsol": -1.0, "RPBE": -0.47}, {"member": "P", "r²SCAN": -1.18, "PBEsol": -1.99, "RPBE": -1.02}, {"member": "S", "r²SCAN": 0.35, "PBEsol": -0.38, "RPBE": 0.28}, {"member": "Ti", "r²SCAN": -0.59, "PBEsol": -1.12, "RPBE": -0.49}, {"member": "Cr", "r²SCAN": -0.44, "PBEsol": -0.55, "RPBE": -0.19}, {"member": "Mn", "r²SCAN": -0.49, "PBEsol": -0.47, "RPBE": -0.14}, {"member": "Co", "r²SCAN": -0.59, "RPBE": -0.3}, {"member": "Ni", "r²SCAN": 0.0, "PBEsol": -0.07, "RPBE": 0.26}, {"member": "Cu", "r²SCAN": -0.21, "PBEsol": -0.58, "RPBE": -0.13}, {"member": "Zn", "r²SCAN": -0.19, "PBEsol": -0.61, "RPBE": -0.07}, {"member": "Ge", "r²SCAN": -1.26, "PBEsol": -1.62, "RPBE": -1.17}, {"member": "Zr", "r²SCAN": -0.92, "PBEsol": -1.45}, {"member": "Mo", "r²SCAN": 0.54, "PBEsol": 0.06, "RPBE": 0.47}, {"member": "Pd", "r²SCAN": 0.85, "PBEsol": 0.55, "RPBE": 0.68}, {"member": "Ag", "r²SCAN": -0.72, "PBEsol": -0.8}, {"member": "Sn", "r²SCAN": -2.19, "PBEsol": -2.34, "RPBE": -1.99}, {"member": "Ta", "r²SCAN": 0.35, "PBEsol": -0.27, "RPBE": 0.31}, {"member": "W", "r²SCAN": 0.65, "PBEsol": 0.25, "RPBE": 0.63}]}]}